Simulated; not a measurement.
{"series": "Thermal ALD on TiN(100) with NH3 and then H2", "what_changes": "the metal's precursor", "about": "These values are gathered from the members' own records, and the series may have further members that aren't given here. A pair of members is compared in the methods that have both. The methods disagree on it if two put it in opposite orders, each by more than any stated margin, and it's otherwise too close to tell if one is within that margin. Signs are counted likewise. A percentage is null where the mean size is within the margin. Agreement between methods doesn't show that they're right.", "quantities": [{"quantity": "the lowest temperature at which the film grows, limited or not, in K"}, {"quantity": "the lowest temperature at which the precursor by itself goes on depositing its metal, or a carbide, nitride, oxide or phosphide of it, in K", "methods_and_checks": ["Our own mean-field simulations of thermal ALD on one face of the film, every 25 °C from 50 to 650 °C, with rate constants from plane-wave DFT: rev-vdW-DF2's structures and vibrations, and each functional's single points. Doses are 10 Pa of the precursor for 2 s and 100 Pa of each co-reactant for 10 s. optB88-vdW is close kin to rev-vdW-DF2, and RPBE has no dispersion, which can give a molecule a false barrier to landing. The model has only the film's own surface and buries free carbon only where a quantity says so, so it can miss the decomposition that ends a real window. It assumes that by-products never return, so that an uphill cycle can run, that a dose of Si or B limits itself, and that just one layer of a compound film can react in a cycle, and mixes freely. It also assumes that H and a co-reactant's own species don't crowd the precursor's, though in DFT's layers they do. Many windows rest on that, so a note gives rev-vdW-DF2's value with shared crowding where it differs. Each cycle has its own list of steps, whose choice can change a carbon-bearing precursor's growth hundreds of times, and decide whether there is any. A full layer can jam, since a step's products need their whole size in it, which can give a false lack of growth. Growth can be very sensitive to those sizes: making one residue 7% smaller cut one cycle's a hundredfold, and giving fragments that differ only in H their own sizes, in place of one, moved some onsets by over 200 K, in several functionals alike. Growth counts as the film's where it's near its composition, the precursor doesn't go on depositing with its residues, and no one foreign solid stays favoured, with over one atom a nm² of its foreign elements on the face, through all the doses (in unlimited growth, the precursor's) of the last cycle, or of most of the last ones where they swing. One usually is after some dose, so a real film may be impure. Growth doesn't count as self-limited where a longer dose of the precursor, or of a co-reactant with Al or Zn, was found to raise the deposit steeply, to several layers. All four functionals put every checked deposition from a halide, a carbonyl or RuO4 too far uphill, by about half of its enthalpy's mean size, so a lack of growth, or etching, may be false even where they agree. This model missed our pass mark against published processes (70% of each outcome right, and temperatures within 50 K, better than guessing their median and 75% in order). So did an earlier version, whose cases guided its changes. It ran at its own doses, on flat faces, and is fitted to no case, but wasn't built blind to any. Growth counted, self-limited or not, at any temperature that the paper tried, unless one foreign solid stayed favoured. The figures are rev-vdW-DF2's. Its new cases are too few for a pass. Of 6 processes that grew the metal, it grew it in 3, but all of those are just old cases with one more dose. In 6 that grew an oxide or a nitride, it grew no metal, but nothing else either. For 7 precursors, its temperatures of decomposition were a mean 219 K from the published ones (42% of the absolute temperature; +162 K with its sign), or 120 K (23%; +40 K) if their carbon can become graphite, against 85 K for guessing their median. Many of the published ones are only upper bounds, and one is disputed. On the old cases, which are no test of the changes, it grew the metal in 19 of the 24 that did (RPBE in 4, and rev-vdW-DF2 in 2 if every adsorbate crowds every other), and wrongly in 3 of the 11 that didn't. It was off by 78 K (16%; +58 K) in 18 lowest reported temperatures of growth, against 47 K for guessing, and by 267 K (50%; +255 K) in 8 of decomposition, or 126 K (24%; +37 K) with graphite, against 86 K. Temperatures outside 50 to 650 °C count as those ends, and without graphite 9 of the 15 precursors didn't decompose below 650 °C. Most of the processes that grew the metal burn the ligands of Ru, Rh or Ir, and none confirms the model's growth from a chloride, or of a silicide or an aluminide. The model also missed our pass mark on published processes for Co, Cu, Ni, Pt, W and four nitrides, with no silicide or aluminide among them. They were listed beforehand, but the model was then changed after runs on closely related cycles, and a few weren't calculated. In rev-vdW-DF2 it grew the metal in 13 of 15 that did (7 if every adsorbate crowds every other, and 4 in RPBE), though two of those were only a Cu precursor's own decomposition. The count stayed at 13 until more of nitrogen's steps were added, which made it 14, but that came after these results had been seen, so the gain is no test. It grew the metal in just 2 of 12 more that had been set aside as poorer tests. It grew a conducting nitride in 2 of 10 that did, and only from 450 °C. Of 28 that gave an oxide, another nitride or nothing, it wrongly grew the conductor in 11 (4 with that crowding), and nothing in 14. With O₂ or O₃ as the only co-reactant, all 12 processes of Co, Cu, Ni and W really gave oxides, but it gave the metal in 7. It was off by a mean 122 K (23% of the absolute temperature; +89 K with its sign) in 11 lowest reported temperatures of growth, most of all on the nitrides, against 79 K for guessing their median. In 11 temperatures of decomposition, many only bounds and none on Cu or Ni, it was off by 264 K (51%; +264 K), or 135 K (26%; +84 K) with graphite, against 66 K. Those figures count as 650 °C the 2 that didn't grow below that, and the 7 that didn't decompose (1 with graphite)."], "members": [{"member": "Ti(C6H6)2", "note": "No temperature can be given in RPBE. On a nitride the model has only some of the states through which a real cycle may run, and the metal has to lose its halogens and organic ligands before it joins the film. That can decide the outcome, so a lack of growth may be false. Any metal from the precursor by itself grows at this compound face's rates, though it would soon cover the face, so such growth may be false. The precursor's carbon has no sink in the model's main runs, so any that stays shuts the face, and limits the growth by assumption. A lack of deposition by the precursor alone, or a window's upper end, is therefore no sign that it's stable. In the other limit, if its carbon can also become graphite with no barrier, which may be too easy, the precursor alone first goes on depositing at 475 °C in rev-vdW-DF2. Only bare C atoms and chains become graphite, so any other fragments can jam the face, and delay that by over 100 K.", "rev-vdW-DF2": 748.0, "r²SCAN+rVV10": 773.0, "optB88-vdW": 748.0}, {"member": "Ti(CH3)2Cp2", "note": "No temperature can be given in rev-vdW-DF2, r²SCAN+rVV10, optB88-vdW and RPBE. On a nitride the model has only some of the states through which a real cycle may run, and the metal has to lose its halogens and organic ligands before it joins the film. That can decide the outcome, so a lack of growth may be false. The precursor's carbon has no sink in the model's main runs, so any that stays shuts the face, and limits the growth by assumption. A lack of deposition by the precursor alone, or a window's upper end, is therefore no sign that it's stable. In the other limit, if its carbon can also become graphite with no barrier, which may be too easy, the precursor alone still stops up to 650 °C in rev-vdW-DF2. Other residues, or fragments that don't reach bare C, can still shut the face, so that is no sign of stability either."}, {"member": "Ti(CH3)Cl3", "note": "On a nitride the model has only some of the states through which a real cycle may run, and the metal has to lose its halogens and organic ligands before it joins the film. That can decide the outcome, so a lack of growth may be false. Any metal from the precursor by itself grows at this compound face's rates, though it would soon cover the face, so such growth may be false. The precursor's carbon has no sink in the model's main runs, so any that stays shuts the face, and limits the growth by assumption. A lack of deposition by the precursor alone, or a window's upper end, is therefore no sign that it's stable. In the other limit, if its carbon can also become graphite with no barrier, which may be too easy, the precursor alone first goes on depositing at 425 °C in rev-vdW-DF2. Only bare C atoms and chains become graphite, so any other fragments can jam the face, and delay that by over 100 K.", "r²SCAN+rVV10": 798.0, "optB88-vdW": 723.0, "RPBE": 873.0}, {"member": "Ti(CH3CH(CH3)O)4", "note": "No temperature can be given in RPBE. With shared crowding, 748 K. On a nitride the model has only some of the states through which a real cycle may run, and the metal has to lose its halogens and organic ligands before it joins the film. That can decide the outcome, so a lack of growth may be false. Any metal from the precursor by itself grows at this compound face's rates, though it would soon cover the face, so such growth may be false. The precursor's carbon has no sink in the model's main runs, so any that stays shuts the face, and limits the growth by assumption. A lack of deposition by the precursor alone, or a window's upper end, is therefore no sign that it's stable. In the other limit, if its carbon can also become graphite with no barrier, which may be too easy, the precursor alone first goes on depositing at 450 °C in rev-vdW-DF2. Only bare C atoms and chains become graphite, so any other fragments can jam the face, and delay that by over 100 K.", "rev-vdW-DF2": 723.0, "r²SCAN+rVV10": 748.0, "optB88-vdW": 723.0}, {"member": "Ti(N(CH3)2)2Cl2", "note": "No temperature can be given in RPBE. On a nitride the model has only some of the states through which a real cycle may run, and the metal has to lose its halogens and organic ligands before it joins the film. That can decide the outcome, so a lack of growth may be false. What the precursor deposits by itself may be the film, or a solid that would soon cover the face, though it grows at this face's rates. The precursor's carbon has no sink in the model's main runs, so any that stays shuts the face, and limits the growth by assumption. A lack of deposition by the precursor alone, or a window's upper end, is therefore no sign that it's stable. In the other limit, if its carbon can also become graphite with no barrier, which may be too easy, the precursor alone first goes on depositing at 450 °C in rev-vdW-DF2. Only bare C atoms and chains become graphite, so any other fragments can jam the face, and delay that by over 100 K.", "rev-vdW-DF2": 723.0, "r²SCAN+rVV10": 723.0}, {"member": "Ti(N(CH3)2)3Cp", "note": "No temperature can be given in RPBE. With shared crowding, none. On a nitride the model has only some of the states through which a real cycle may run, and the metal has to lose its halogens and organic ligands before it joins the film. That can decide the outcome, so a lack of growth may be false. What the precursor deposits by itself may be the film, or a solid that would soon cover the face, though it grows at this face's rates. The precursor's carbon has no sink in the model's main runs, so any that stays shuts the face, and limits the growth by assumption. A lack of deposition by the precursor alone, or a window's upper end, is therefore no sign that it's stable. In the other limit, if its carbon can also become graphite with no barrier, which may be too easy, the precursor alone first goes on depositing at 425 °C in rev-vdW-DF2. Only bare C atoms and chains become graphite, so any other fragments can jam the face, and delay that by over 100 K.", "r²SCAN+rVV10": 773.0, "optB88-vdW": 648.0}, {"member": "TiBr4", "note": "None up to 923 K in rev-vdW-DF2, r²SCAN+rVV10, optB88-vdW and RPBE. On a nitride the model has only some of the states through which a real cycle may run, and the metal has to lose its halogens and organic ligands before it joins the film. That can decide the outcome, so a lack of growth may be false."}, {"member": "TiCl4", "note": "None up to 923 K in rev-vdW-DF2, r²SCAN+rVV10, optB88-vdW and RPBE. On a nitride the model has only some of the states through which a real cycle may run, and the metal has to lose its halogens and organic ligands before it joins the film. That can decide the outcome, so a lack of growth may be false."}, {"member": "TiCpCl3", "note": "No temperature can be given in rev-vdW-DF2, r²SCAN+rVV10, optB88-vdW and RPBE. On a nitride the model has only some of the states through which a real cycle may run, and the metal has to lose its halogens and organic ligands before it joins the film. That can decide the outcome, so a lack of growth may be false. The precursor's carbon has no sink in the model's main runs, so any that stays shuts the face, and limits the growth by assumption. A lack of deposition by the precursor alone, or a window's upper end, is therefore no sign that it's stable. In the other limit, if its carbon can also become graphite with no barrier, which may be too easy, the precursor alone still stops up to 650 °C in rev-vdW-DF2. Other residues, or fragments that don't reach bare C, can still shut the face, so that is no sign of stability either."}, {"member": "TiF4", "note": "None up to 923 K in rev-vdW-DF2, r²SCAN+rVV10, optB88-vdW and RPBE. On a nitride the model has only some of the states through which a real cycle may run, and the metal has to lose its halogens and organic ligands before it joins the film. That can decide the outcome, so a lack of growth may be false."}, {"member": "TiI4", "note": "None up to 923 K in rev-vdW-DF2, r²SCAN+rVV10, optB88-vdW and RPBE. On a nitride the model has only some of the states through which a real cycle may run, and the metal has to lose its halogens and organic ligands before it joins the film. That can decide the outcome, so a lack of growth may be false."}]}, {"quantity": "the lowest temperature at which one dose of the precursor by itself leaves a C atom a nm² in broken ligands, in K", "methods_and_checks": ["Our own mean-field simulations of thermal ALD on one face of the film, every 25 °C from 50 to 650 °C, with rate constants from plane-wave DFT: rev-vdW-DF2's structures and vibrations, and each functional's single points. Doses are 10 Pa of the precursor for 2 s and 100 Pa of each co-reactant for 10 s. optB88-vdW is close kin to rev-vdW-DF2, and RPBE has no dispersion, which can give a molecule a false barrier to landing. The model has only the film's own surface and buries free carbon only where a quantity says so, so it can miss the decomposition that ends a real window. It assumes that by-products never return, so that an uphill cycle can run, that a dose of Si or B limits itself, and that just one layer of a compound film can react in a cycle, and mixes freely. It also assumes that H and a co-reactant's own species don't crowd the precursor's, though in DFT's layers they do. Many windows rest on that, so a note gives rev-vdW-DF2's value with shared crowding where it differs. Each cycle has its own list of steps, whose choice can change a carbon-bearing precursor's growth hundreds of times, and decide whether there is any. A full layer can jam, since a step's products need their whole size in it, which can give a false lack of growth. Growth can be very sensitive to those sizes: making one residue 7% smaller cut one cycle's a hundredfold, and giving fragments that differ only in H their own sizes, in place of one, moved some onsets by over 200 K, in several functionals alike. Growth counts as the film's where it's near its composition, the precursor doesn't go on depositing with its residues, and no one foreign solid stays favoured, with over one atom a nm² of its foreign elements on the face, through all the doses (in unlimited growth, the precursor's) of the last cycle, or of most of the last ones where they swing. One usually is after some dose, so a real film may be impure. Growth doesn't count as self-limited where a longer dose of the precursor, or of a co-reactant with Al or Zn, was found to raise the deposit steeply, to several layers. All four functionals put every checked deposition from a halide, a carbonyl or RuO4 too far uphill, by about half of its enthalpy's mean size, so a lack of growth, or etching, may be false even where they agree. This model missed our pass mark against published processes (70% of each outcome right, and temperatures within 50 K, better than guessing their median and 75% in order). So did an earlier version, whose cases guided its changes. It ran at its own doses, on flat faces, and is fitted to no case, but wasn't built blind to any. Growth counted, self-limited or not, at any temperature that the paper tried, unless one foreign solid stayed favoured. The figures are rev-vdW-DF2's. Its new cases are too few for a pass. Of 6 processes that grew the metal, it grew it in 3, but all of those are just old cases with one more dose. In 6 that grew an oxide or a nitride, it grew no metal, but nothing else either. For 7 precursors, its temperatures of decomposition were a mean 219 K from the published ones (42% of the absolute temperature; +162 K with its sign), or 120 K (23%; +40 K) if their carbon can become graphite, against 85 K for guessing their median. Many of the published ones are only upper bounds, and one is disputed. On the old cases, which are no test of the changes, it grew the metal in 19 of the 24 that did (RPBE in 4, and rev-vdW-DF2 in 2 if every adsorbate crowds every other), and wrongly in 3 of the 11 that didn't. It was off by 78 K (16%; +58 K) in 18 lowest reported temperatures of growth, against 47 K for guessing, and by 267 K (50%; +255 K) in 8 of decomposition, or 126 K (24%; +37 K) with graphite, against 86 K. Temperatures outside 50 to 650 °C count as those ends, and without graphite 9 of the 15 precursors didn't decompose below 650 °C. Most of the processes that grew the metal burn the ligands of Ru, Rh or Ir, and none confirms the model's growth from a chloride, or of a silicide or an aluminide. The model also missed our pass mark on published processes for Co, Cu, Ni, Pt, W and four nitrides, with no silicide or aluminide among them. They were listed beforehand, but the model was then changed after runs on closely related cycles, and a few weren't calculated. In rev-vdW-DF2 it grew the metal in 13 of 15 that did (7 if every adsorbate crowds every other, and 4 in RPBE), though two of those were only a Cu precursor's own decomposition. The count stayed at 13 until more of nitrogen's steps were added, which made it 14, but that came after these results had been seen, so the gain is no test. It grew the metal in just 2 of 12 more that had been set aside as poorer tests. It grew a conducting nitride in 2 of 10 that did, and only from 450 °C. Of 28 that gave an oxide, another nitride or nothing, it wrongly grew the conductor in 11 (4 with that crowding), and nothing in 14. With O₂ or O₃ as the only co-reactant, all 12 processes of Co, Cu, Ni and W really gave oxides, but it gave the metal in 7. It was off by a mean 122 K (23% of the absolute temperature; +89 K with its sign) in 11 lowest reported temperatures of growth, most of all on the nitrides, against 79 K for guessing their median. In 11 temperatures of decomposition, many only bounds and none on Cu or Ni, it was off by 264 K (51%; +264 K), or 135 K (26%; +84 K) with graphite, against 66 K. Those figures count as 650 °C the 2 that didn't grow below that, and the 7 that didn't decompose (1 with graphite)."], "members": [{"member": "Ti(C6H6)2", "note": "None up to 923 K in RPBE. Perhaps lower in r²SCAN+rVV10 and optB88-vdW. On a nitride the model has only some of the states through which a real cycle may run, and the metal has to lose its halogens and organic ligands before it joins the film. That can decide the outcome, so a lack of growth may be false. Any metal from the precursor by itself grows at this compound face's rates, though it would soon cover the face, so such growth may be false. The precursor's carbon has no sink in the model's main runs, so any that stays shuts the face, and limits the growth by assumption. A lack of deposition by the precursor alone, or a window's upper end, is therefore no sign that it's stable. In the other limit, if its carbon can also become graphite with no barrier, which may be too easy, the precursor alone first goes on depositing at 475 °C in rev-vdW-DF2. Only bare C atoms and chains become graphite, so any other fragments can jam the face, and delay that by over 100 K.", "rev-vdW-DF2": 348.0, "r²SCAN+rVV10": 323.0, "optB88-vdW": 323.0}, {"member": "Ti(CH3)2Cp2", "note": "None up to 923 K in RPBE. With shared crowding, 598 K. On a nitride the model has only some of the states through which a real cycle may run, and the metal has to lose its halogens and organic ligands before it joins the film. That can decide the outcome, so a lack of growth may be false. The precursor's carbon has no sink in the model's main runs, so any that stays shuts the face, and limits the growth by assumption. A lack of deposition by the precursor alone, or a window's upper end, is therefore no sign that it's stable. In the other limit, if its carbon can also become graphite with no barrier, which may be too easy, the precursor alone still stops up to 650 °C in rev-vdW-DF2. Other residues, or fragments that don't reach bare C, can still shut the face, so that is no sign of stability either.", "rev-vdW-DF2": 573.0, "r²SCAN+rVV10": 548.0, "optB88-vdW": 573.0}, {"member": "Ti(CH3)Cl3", "note": "None up to 923 K in RPBE. With shared crowding, 573 K. On a nitride the model has only some of the states through which a real cycle may run, and the metal has to lose its halogens and organic ligands before it joins the film. That can decide the outcome, so a lack of growth may be false. Any metal from the precursor by itself grows at this compound face's rates, though it would soon cover the face, so such growth may be false. The precursor's carbon has no sink in the model's main runs, so any that stays shuts the face, and limits the growth by assumption. A lack of deposition by the precursor alone, or a window's upper end, is therefore no sign that it's stable. In the other limit, if its carbon can also become graphite with no barrier, which may be too easy, the precursor alone first goes on depositing at 425 °C in rev-vdW-DF2. Only bare C atoms and chains become graphite, so any other fragments can jam the face, and delay that by over 100 K.", "rev-vdW-DF2": 498.0, "r²SCAN+rVV10": 498.0, "optB88-vdW": 523.0}, {"member": "Ti(CH3CH(CH3)O)4", "note": "None up to 923 K in rev-vdW-DF2 and RPBE. With shared crowding, 373 K. On a nitride the model has only some of the states through which a real cycle may run, and the metal has to lose its halogens and organic ligands before it joins the film. That can decide the outcome, so a lack of growth may be false. Any metal from the precursor by itself grows at this compound face's rates, though it would soon cover the face, so such growth may be false. The precursor's carbon has no sink in the model's main runs, so any that stays shuts the face, and limits the growth by assumption. A lack of deposition by the precursor alone, or a window's upper end, is therefore no sign that it's stable. In the other limit, if its carbon can also become graphite with no barrier, which may be too easy, the precursor alone first goes on depositing at 450 °C in rev-vdW-DF2. Only bare C atoms and chains become graphite, so any other fragments can jam the face, and delay that by over 100 K.", "r²SCAN+rVV10": 373.0, "optB88-vdW": 348.0}, {"member": "Ti(N(CH3)2)2Cl2", "note": "None up to 923 K in rev-vdW-DF2, optB88-vdW and RPBE. On a nitride the model has only some of the states through which a real cycle may run, and the metal has to lose its halogens and organic ligands before it joins the film. That can decide the outcome, so a lack of growth may be false. What the precursor deposits by itself may be the film, or a solid that would soon cover the face, though it grows at this face's rates. The precursor's carbon has no sink in the model's main runs, so any that stays shuts the face, and limits the growth by assumption. A lack of deposition by the precursor alone, or a window's upper end, is therefore no sign that it's stable. In the other limit, if its carbon can also become graphite with no barrier, which may be too easy, the precursor alone first goes on depositing at 450 °C in rev-vdW-DF2. Only bare C atoms and chains become graphite, so any other fragments can jam the face, and delay that by over 100 K.", "r²SCAN+rVV10": 598.0}, {"member": "Ti(N(CH3)2)3Cp", "note": "None up to 923 K in rev-vdW-DF2, optB88-vdW and RPBE. On a nitride the model has only some of the states through which a real cycle may run, and the metal has to lose its halogens and organic ligands before it joins the film. That can decide the outcome, so a lack of growth may be false. What the precursor deposits by itself may be the film, or a solid that would soon cover the face, though it grows at this face's rates. The precursor's carbon has no sink in the model's main runs, so any that stays shuts the face, and limits the growth by assumption. A lack of deposition by the precursor alone, or a window's upper end, is therefore no sign that it's stable. In the other limit, if its carbon can also become graphite with no barrier, which may be too easy, the precursor alone first goes on depositing at 425 °C in rev-vdW-DF2. Only bare C atoms and chains become graphite, so any other fragments can jam the face, and delay that by over 100 K.", "r²SCAN+rVV10": 648.0}, {"member": "TiCpCl3", "note": "None up to 923 K in RPBE. Perhaps lower in rev-vdW-DF2, r²SCAN+rVV10 and optB88-vdW. On a nitride the model has only some of the states through which a real cycle may run, and the metal has to lose its halogens and organic ligands before it joins the film. That can decide the outcome, so a lack of growth may be false. The precursor's carbon has no sink in the model's main runs, so any that stays shuts the face, and limits the growth by assumption. A lack of deposition by the precursor alone, or a window's upper end, is therefore no sign that it's stable. In the other limit, if its carbon can also become graphite with no barrier, which may be too easy, the precursor alone still stops up to 650 °C in rev-vdW-DF2. Other residues, or fragments that don't reach bare C, can still shut the face, so that is no sign of stability either.", "rev-vdW-DF2": 323.0, "r²SCAN+rVV10": 323.0, "optB88-vdW": 323.0}]}, {"quantity": "the lowest temperature at which the precursor by itself goes on depositing if its carbon can also become graphite with no barrier, in K", "methods_and_checks": ["Our own mean-field simulations of thermal ALD on one face of the film, every 25 °C from 50 to 650 °C, with rate constants from plane-wave DFT: rev-vdW-DF2's structures and vibrations, and each functional's single points. Doses are 10 Pa of the precursor for 2 s and 100 Pa of each co-reactant for 10 s. optB88-vdW is close kin to rev-vdW-DF2, and RPBE has no dispersion, which can give a molecule a false barrier to landing. The model has only the film's own surface and buries free carbon only where a quantity says so, so it can miss the decomposition that ends a real window. It assumes that by-products never return, so that an uphill cycle can run, that a dose of Si or B limits itself, and that just one layer of a compound film can react in a cycle, and mixes freely. It also assumes that H and a co-reactant's own species don't crowd the precursor's, though in DFT's layers they do. Many windows rest on that, so a note gives rev-vdW-DF2's value with shared crowding where it differs. Each cycle has its own list of steps, whose choice can change a carbon-bearing precursor's growth hundreds of times, and decide whether there is any. A full layer can jam, since a step's products need their whole size in it, which can give a false lack of growth. Growth can be very sensitive to those sizes: making one residue 7% smaller cut one cycle's a hundredfold, and giving fragments that differ only in H their own sizes, in place of one, moved some onsets by over 200 K, in several functionals alike. Growth counts as the film's where it's near its composition, the precursor doesn't go on depositing with its residues, and no one foreign solid stays favoured, with over one atom a nm² of its foreign elements on the face, through all the doses (in unlimited growth, the precursor's) of the last cycle, or of most of the last ones where they swing. One usually is after some dose, so a real film may be impure. Growth doesn't count as self-limited where a longer dose of the precursor, or of a co-reactant with Al or Zn, was found to raise the deposit steeply, to several layers. All four functionals put every checked deposition from a halide, a carbonyl or RuO4 too far uphill, by about half of its enthalpy's mean size, so a lack of growth, or etching, may be false even where they agree. This model missed our pass mark against published processes (70% of each outcome right, and temperatures within 50 K, better than guessing their median and 75% in order). So did an earlier version, whose cases guided its changes. It ran at its own doses, on flat faces, and is fitted to no case, but wasn't built blind to any. Growth counted, self-limited or not, at any temperature that the paper tried, unless one foreign solid stayed favoured. The figures are rev-vdW-DF2's. Its new cases are too few for a pass. Of 6 processes that grew the metal, it grew it in 3, but all of those are just old cases with one more dose. In 6 that grew an oxide or a nitride, it grew no metal, but nothing else either. For 7 precursors, its temperatures of decomposition were a mean 219 K from the published ones (42% of the absolute temperature; +162 K with its sign), or 120 K (23%; +40 K) if their carbon can become graphite, against 85 K for guessing their median. Many of the published ones are only upper bounds, and one is disputed. On the old cases, which are no test of the changes, it grew the metal in 19 of the 24 that did (RPBE in 4, and rev-vdW-DF2 in 2 if every adsorbate crowds every other), and wrongly in 3 of the 11 that didn't. It was off by 78 K (16%; +58 K) in 18 lowest reported temperatures of growth, against 47 K for guessing, and by 267 K (50%; +255 K) in 8 of decomposition, or 126 K (24%; +37 K) with graphite, against 86 K. Temperatures outside 50 to 650 °C count as those ends, and without graphite 9 of the 15 precursors didn't decompose below 650 °C. Most of the processes that grew the metal burn the ligands of Ru, Rh or Ir, and none confirms the model's growth from a chloride, or of a silicide or an aluminide. The model also missed our pass mark on published processes for Co, Cu, Ni, Pt, W and four nitrides, with no silicide or aluminide among them. They were listed beforehand, but the model was then changed after runs on closely related cycles, and a few weren't calculated. In rev-vdW-DF2 it grew the metal in 13 of 15 that did (7 if every adsorbate crowds every other, and 4 in RPBE), though two of those were only a Cu precursor's own decomposition. The count stayed at 13 until more of nitrogen's steps were added, which made it 14, but that came after these results had been seen, so the gain is no test. It grew the metal in just 2 of 12 more that had been set aside as poorer tests. It grew a conducting nitride in 2 of 10 that did, and only from 450 °C. Of 28 that gave an oxide, another nitride or nothing, it wrongly grew the conductor in 11 (4 with that crowding), and nothing in 14. With O₂ or O₃ as the only co-reactant, all 12 processes of Co, Cu, Ni and W really gave oxides, but it gave the metal in 7. It was off by a mean 122 K (23% of the absolute temperature; +89 K with its sign) in 11 lowest reported temperatures of growth, most of all on the nitrides, against 79 K for guessing their median. In 11 temperatures of decomposition, many only bounds and none on Cu or Ni, it was off by 264 K (51%; +264 K), or 135 K (26%; +84 K) with graphite, against 66 K. Those figures count as 650 °C the 2 that didn't grow below that, and the 7 that didn't decompose (1 with graphite)."], "members": [{"member": "Ti(C6H6)2", "note": "No temperature can be given in RPBE. On a nitride the model has only some of the states through which a real cycle may run, and the metal has to lose its halogens and organic ligands before it joins the film. That can decide the outcome, so a lack of growth may be false. Any metal from the precursor by itself grows at this compound face's rates, though it would soon cover the face, so such growth may be false. The precursor's carbon has no sink in the model's main runs, so any that stays shuts the face, and limits the growth by assumption. A lack of deposition by the precursor alone, or a window's upper end, is therefore no sign that it's stable. In the other limit, if its carbon can also become graphite with no barrier, which may be too easy, the precursor alone first goes on depositing at 475 °C in rev-vdW-DF2. Only bare C atoms and chains become graphite, so any other fragments can jam the face, and delay that by over 100 K.", "rev-vdW-DF2": 748.0, "r²SCAN+rVV10": 773.0, "optB88-vdW": 748.0}, {"member": "Ti(CH3)2Cp2", "note": "No temperature can be given in rev-vdW-DF2, r²SCAN+rVV10, optB88-vdW and RPBE. On a nitride the model has only some of the states through which a real cycle may run, and the metal has to lose its halogens and organic ligands before it joins the film. That can decide the outcome, so a lack of growth may be false. The precursor's carbon has no sink in the model's main runs, so any that stays shuts the face, and limits the growth by assumption. A lack of deposition by the precursor alone, or a window's upper end, is therefore no sign that it's stable. In the other limit, if its carbon can also become graphite with no barrier, which may be too easy, the precursor alone still stops up to 650 °C in rev-vdW-DF2. Other residues, or fragments that don't reach bare C, can still shut the face, so that is no sign of stability either."}, {"member": "Ti(CH3)Cl3", "note": "On a nitride the model has only some of the states through which a real cycle may run, and the metal has to lose its halogens and organic ligands before it joins the film. That can decide the outcome, so a lack of growth may be false. Any metal from the precursor by itself grows at this compound face's rates, though it would soon cover the face, so such growth may be false. The precursor's carbon has no sink in the model's main runs, so any that stays shuts the face, and limits the growth by assumption. A lack of deposition by the precursor alone, or a window's upper end, is therefore no sign that it's stable. In the other limit, if its carbon can also become graphite with no barrier, which may be too easy, the precursor alone first goes on depositing at 425 °C in rev-vdW-DF2. Only bare C atoms and chains become graphite, so any other fragments can jam the face, and delay that by over 100 K.", "r²SCAN+rVV10": 798.0, "optB88-vdW": 723.0, "RPBE": 873.0}, {"member": "Ti(CH3CH(CH3)O)4", "note": "No temperature can be given in RPBE. With shared crowding, 748 K. On a nitride the model has only some of the states through which a real cycle may run, and the metal has to lose its halogens and organic ligands before it joins the film. That can decide the outcome, so a lack of growth may be false. Any metal from the precursor by itself grows at this compound face's rates, though it would soon cover the face, so such growth may be false. The precursor's carbon has no sink in the model's main runs, so any that stays shuts the face, and limits the growth by assumption. A lack of deposition by the precursor alone, or a window's upper end, is therefore no sign that it's stable. In the other limit, if its carbon can also become graphite with no barrier, which may be too easy, the precursor alone first goes on depositing at 450 °C in rev-vdW-DF2. Only bare C atoms and chains become graphite, so any other fragments can jam the face, and delay that by over 100 K.", "rev-vdW-DF2": 723.0, "r²SCAN+rVV10": 748.0, "optB88-vdW": 723.0}, {"member": "Ti(N(CH3)2)2Cl2", "note": "No temperature can be given in RPBE. On a nitride the model has only some of the states through which a real cycle may run, and the metal has to lose its halogens and organic ligands before it joins the film. That can decide the outcome, so a lack of growth may be false. What the precursor deposits by itself may be the film, or a solid that would soon cover the face, though it grows at this face's rates. The precursor's carbon has no sink in the model's main runs, so any that stays shuts the face, and limits the growth by assumption. A lack of deposition by the precursor alone, or a window's upper end, is therefore no sign that it's stable. In the other limit, if its carbon can also become graphite with no barrier, which may be too easy, the precursor alone first goes on depositing at 450 °C in rev-vdW-DF2. Only bare C atoms and chains become graphite, so any other fragments can jam the face, and delay that by over 100 K.", "rev-vdW-DF2": 723.0, "r²SCAN+rVV10": 723.0}, {"member": "Ti(N(CH3)2)3Cp", "note": "No temperature can be given in RPBE. With shared crowding, none. On a nitride the model has only some of the states through which a real cycle may run, and the metal has to lose its halogens and organic ligands before it joins the film. That can decide the outcome, so a lack of growth may be false. What the precursor deposits by itself may be the film, or a solid that would soon cover the face, though it grows at this face's rates. The precursor's carbon has no sink in the model's main runs, so any that stays shuts the face, and limits the growth by assumption. A lack of deposition by the precursor alone, or a window's upper end, is therefore no sign that it's stable. In the other limit, if its carbon can also become graphite with no barrier, which may be too easy, the precursor alone first goes on depositing at 425 °C in rev-vdW-DF2. Only bare C atoms and chains become graphite, so any other fragments can jam the face, and delay that by over 100 K.", "r²SCAN+rVV10": 773.0, "optB88-vdW": 648.0}, {"member": "TiCpCl3", "note": "No temperature can be given in rev-vdW-DF2, r²SCAN+rVV10, optB88-vdW and RPBE. On a nitride the model has only some of the states through which a real cycle may run, and the metal has to lose its halogens and organic ligands before it joins the film. That can decide the outcome, so a lack of growth may be false. The precursor's carbon has no sink in the model's main runs, so any that stays shuts the face, and limits the growth by assumption. A lack of deposition by the precursor alone, or a window's upper end, is therefore no sign that it's stable. In the other limit, if its carbon can also become graphite with no barrier, which may be too easy, the precursor alone still stops up to 650 °C in rev-vdW-DF2. Other residues, or fragments that don't reach bare C, can still shut the face, so that is no sign of stability either."}]}, {"quantity": "the width of the film's window of self-limited growth up to 400 °C, in K (25 for each temperature in it)", "methods_and_checks": ["Our own mean-field simulations of thermal ALD on one face of the film, every 25 °C from 50 to 650 °C, with rate constants from plane-wave DFT: rev-vdW-DF2's structures and vibrations, and each functional's single points. Doses are 10 Pa of the precursor for 2 s and 100 Pa of each co-reactant for 10 s. optB88-vdW is close kin to rev-vdW-DF2, and RPBE has no dispersion, which can give a molecule a false barrier to landing. The model has only the film's own surface and buries free carbon only where a quantity says so, so it can miss the decomposition that ends a real window. It assumes that by-products never return, so that an uphill cycle can run, that a dose of Si or B limits itself, and that just one layer of a compound film can react in a cycle, and mixes freely. It also assumes that H and a co-reactant's own species don't crowd the precursor's, though in DFT's layers they do. Many windows rest on that, so a note gives rev-vdW-DF2's value with shared crowding where it differs. Each cycle has its own list of steps, whose choice can change a carbon-bearing precursor's growth hundreds of times, and decide whether there is any. A full layer can jam, since a step's products need their whole size in it, which can give a false lack of growth. Growth can be very sensitive to those sizes: making one residue 7% smaller cut one cycle's a hundredfold, and giving fragments that differ only in H their own sizes, in place of one, moved some onsets by over 200 K, in several functionals alike. Growth counts as the film's where it's near its composition, the precursor doesn't go on depositing with its residues, and no one foreign solid stays favoured, with over one atom a nm² of its foreign elements on the face, through all the doses (in unlimited growth, the precursor's) of the last cycle, or of most of the last ones where they swing. One usually is after some dose, so a real film may be impure. Growth doesn't count as self-limited where a longer dose of the precursor, or of a co-reactant with Al or Zn, was found to raise the deposit steeply, to several layers. All four functionals put every checked deposition from a halide, a carbonyl or RuO4 too far uphill, by about half of its enthalpy's mean size, so a lack of growth, or etching, may be false even where they agree. This model missed our pass mark against published processes (70% of each outcome right, and temperatures within 50 K, better than guessing their median and 75% in order). So did an earlier version, whose cases guided its changes. It ran at its own doses, on flat faces, and is fitted to no case, but wasn't built blind to any. Growth counted, self-limited or not, at any temperature that the paper tried, unless one foreign solid stayed favoured. The figures are rev-vdW-DF2's. Its new cases are too few for a pass. Of 6 processes that grew the metal, it grew it in 3, but all of those are just old cases with one more dose. In 6 that grew an oxide or a nitride, it grew no metal, but nothing else either. For 7 precursors, its temperatures of decomposition were a mean 219 K from the published ones (42% of the absolute temperature; +162 K with its sign), or 120 K (23%; +40 K) if their carbon can become graphite, against 85 K for guessing their median. Many of the published ones are only upper bounds, and one is disputed. On the old cases, which are no test of the changes, it grew the metal in 19 of the 24 that did (RPBE in 4, and rev-vdW-DF2 in 2 if every adsorbate crowds every other), and wrongly in 3 of the 11 that didn't. It was off by 78 K (16%; +58 K) in 18 lowest reported temperatures of growth, against 47 K for guessing, and by 267 K (50%; +255 K) in 8 of decomposition, or 126 K (24%; +37 K) with graphite, against 86 K. Temperatures outside 50 to 650 °C count as those ends, and without graphite 9 of the 15 precursors didn't decompose below 650 °C. Most of the processes that grew the metal burn the ligands of Ru, Rh or Ir, and none confirms the model's growth from a chloride, or of a silicide or an aluminide. The model also missed our pass mark on published processes for Co, Cu, Ni, Pt, W and four nitrides, with no silicide or aluminide among them. They were listed beforehand, but the model was then changed after runs on closely related cycles, and a few weren't calculated. In rev-vdW-DF2 it grew the metal in 13 of 15 that did (7 if every adsorbate crowds every other, and 4 in RPBE), though two of those were only a Cu precursor's own decomposition. The count stayed at 13 until more of nitrogen's steps were added, which made it 14, but that came after these results had been seen, so the gain is no test. It grew the metal in just 2 of 12 more that had been set aside as poorer tests. It grew a conducting nitride in 2 of 10 that did, and only from 450 °C. Of 28 that gave an oxide, another nitride or nothing, it wrongly grew the conductor in 11 (4 with that crowding), and nothing in 14. With O₂ or O₃ as the only co-reactant, all 12 processes of Co, Cu, Ni and W really gave oxides, but it gave the metal in 7. It was off by a mean 122 K (23% of the absolute temperature; +89 K with its sign) in 11 lowest reported temperatures of growth, most of all on the nitrides, against 79 K for guessing their median. In 11 temperatures of decomposition, many only bounds and none on Cu or Ni, it was off by 264 K (51%; +264 K), or 135 K (26%; +84 K) with graphite, against 66 K. Those figures count as 650 °C the 2 that didn't grow below that, and the 7 that didn't decompose (1 with graphite)."], "members": [{"member": "Ti(C6H6)2", "note": "On a nitride the model has only some of the states through which a real cycle may run, and the metal has to lose its halogens and organic ligands before it joins the film. That can decide the outcome, so a lack of growth may be false. Any metal from the precursor by itself grows at this compound face's rates, though it would soon cover the face, so such growth may be false. The precursor's carbon has no sink in the model's main runs, so any that stays shuts the face, and limits the growth by assumption. A lack of deposition by the precursor alone, or a window's upper end, is therefore no sign that it's stable. In the other limit, if its carbon can also become graphite with no barrier, which may be too easy, the precursor alone first goes on depositing at 475 °C in rev-vdW-DF2. Only bare C atoms and chains become graphite, so any other fragments can jam the face, and delay that by over 100 K. ", "rev-vdW-DF2": 125.0, "r²SCAN+rVV10": 125.0, "optB88-vdW": 175.0, "RPBE": 0.0}, {"member": "Ti(CH3)2Cp2", "note": "With shared crowding, 75 K. At 400 °C rev-vdW-DF2 favours solid TiC after Ti(CH3)2Cp2, by 1.04 eV an atom; and C after NH3, by 0.15 eV an atom. The model keeps such atoms on top, for another dose to remove, so a real film may be less pure, or that solid. On a nitride the model has only some of the states through which a real cycle may run, and the metal has to lose its halogens and organic ligands before it joins the film. That can decide the outcome, so a lack of growth may be false. The precursor's carbon has no sink in the model's main runs, so any that stays shuts the face, and limits the growth by assumption. A lack of deposition by the precursor alone, or a window's upper end, is therefore no sign that it's stable. In the other limit, if its carbon can also become graphite with no barrier, which may be too easy, the precursor alone still stops up to 650 °C in rev-vdW-DF2. Other residues, or fragments that don't reach bare C, can still shut the face, so that is no sign of stability either.", "rev-vdW-DF2": 50.0, "r²SCAN+rVV10": 75.0, "optB88-vdW": 125.0, "RPBE": 0.0}, {"member": "Ti(CH3)Cl3", "note": "With shared crowding, 100 K. On a nitride the model has only some of the states through which a real cycle may run, and the metal has to lose its halogens and organic ligands before it joins the film. That can decide the outcome, so a lack of growth may be false. In rev-vdW-DF2 a deposit of another composition grows at 650 °C, which doesn't count as the film. At 650 °C the solids gain 0.57 N for each Ti. Any metal from the precursor by itself grows at this compound face's rates, though it would soon cover the face, so such growth may be false. The precursor's carbon has no sink in the model's main runs, so any that stays shuts the face, and limits the growth by assumption. A lack of deposition by the precursor alone, or a window's upper end, is therefore no sign that it's stable. In the other limit, if its carbon can also become graphite with no barrier, which may be too easy, the precursor alone first goes on depositing at 425 °C in rev-vdW-DF2. Only bare C atoms and chains become graphite, so any other fragments can jam the face, and delay that by over 100 K.", "rev-vdW-DF2": 75.0, "r²SCAN+rVV10": 0.0, "optB88-vdW": 75.0, "RPBE": 0.0}, {"member": "Ti(CH3CH(CH3)O)4", "note": "On a nitride the model has only some of the states through which a real cycle may run, and the metal has to lose its halogens and organic ligands before it joins the film. That can decide the outcome, so a lack of growth may be false. Any metal from the precursor by itself grows at this compound face's rates, though it would soon cover the face, so such growth may be false. The precursor's carbon has no sink in the model's main runs, so any that stays shuts the face, and limits the growth by assumption. A lack of deposition by the precursor alone, or a window's upper end, is therefore no sign that it's stable. In the other limit, if its carbon can also become graphite with no barrier, which may be too easy, the precursor alone first goes on depositing at 450 °C in rev-vdW-DF2. Only bare C atoms and chains become graphite, so any other fragments can jam the face, and delay that by over 100 K.", "rev-vdW-DF2": 0.0, "r²SCAN+rVV10": 0.0, "RPBE": 0.0}, {"member": "Ti(N(CH3)2)2Cl2", "note": "On a nitride the model has only some of the states through which a real cycle may run, and the metal has to lose its halogens and organic ligands before it joins the film. That can decide the outcome, so a lack of growth may be false. What the precursor deposits by itself may be the film, or a solid that would soon cover the face, though it grows at this face's rates. The precursor's carbon has no sink in the model's main runs, so any that stays shuts the face, and limits the growth by assumption. A lack of deposition by the precursor alone, or a window's upper end, is therefore no sign that it's stable. In the other limit, if its carbon can also become graphite with no barrier, which may be too easy, the precursor alone first goes on depositing at 450 °C in rev-vdW-DF2. Only bare C atoms and chains become graphite, so any other fragments can jam the face, and delay that by over 100 K.", "rev-vdW-DF2": 0.0, "r²SCAN+rVV10": 0.0, "optB88-vdW": 0.0, "RPBE": 0.0}, {"member": "Ti(N(CH3)2)3Cp", "note": "At 350 °C rev-vdW-DF2 favours solid C after Ti(N(CH3)2)3Cp, by 0.63 eV an atom. The model keeps such atoms on top, for another dose to remove, so a real film may be less pure, or that solid. On a nitride the model has only some of the states through which a real cycle may run, and the metal has to lose its halogens and organic ligands before it joins the film. That can decide the outcome, so a lack of growth may be false. What the precursor deposits by itself may be the film, or a solid that would soon cover the face, though it grows at this face's rates. The precursor's carbon has no sink in the model's main runs, so any that stays shuts the face, and limits the growth by assumption. A lack of deposition by the precursor alone, or a window's upper end, is therefore no sign that it's stable. In the other limit, if its carbon can also become graphite with no barrier, which may be too easy, the precursor alone first goes on depositing at 425 °C in rev-vdW-DF2. Only bare C atoms and chains become graphite, so any other fragments can jam the face, and delay that by over 100 K.", "rev-vdW-DF2": 75.0, "RPBE": 0.0}, {"member": "TiBr4", "note": "On a nitride the model has only some of the states through which a real cycle may run, and the metal has to lose its halogens and organic ligands before it joins the film. That can decide the outcome, so a lack of growth may be false. Whether the film grows up to 400 °C in rev-vdW-DF2 is reversed if a metal atom can join or leave the film with one halogen, as at a kink.", "rev-vdW-DF2": 0.0, "r²SCAN+rVV10": 0.0, "optB88-vdW": 0.0, "RPBE": 0.0}, {"member": "TiCl4", "note": "On a nitride the model has only some of the states through which a real cycle may run, and the metal has to lose its halogens and organic ligands before it joins the film. That can decide the outcome, so a lack of growth may be false. Whether the film grows up to 400 °C in rev-vdW-DF2 is reversed if a metal atom can join or leave the film with one halogen, as at a kink.", "rev-vdW-DF2": 0.0, "r²SCAN+rVV10": 0.0, "optB88-vdW": 0.0, "RPBE": 0.0}, {"member": "TiCpCl3", "note": "With shared crowding, 0 K. At 400 °C rev-vdW-DF2 favours solid C after TiCpCl3, by 0.39 eV an atom; and C after NH3, by 0.10 eV an atom. The model keeps such atoms on top, for another dose to remove, so a real film may be less pure, or that solid. On a nitride the model has only some of the states through which a real cycle may run, and the metal has to lose its halogens and organic ligands before it joins the film. That can decide the outcome, so a lack of growth may be false. The precursor's carbon has no sink in the model's main runs, so any that stays shuts the face, and limits the growth by assumption. A lack of deposition by the precursor alone, or a window's upper end, is therefore no sign that it's stable. In the other limit, if its carbon can also become graphite with no barrier, which may be too easy, the precursor alone still stops up to 650 °C in rev-vdW-DF2. Other residues, or fragments that don't reach bare C, can still shut the face, so that is no sign of stability either.", "r²SCAN+rVV10": 0.0, "optB88-vdW": 0.0, "RPBE": 0.0}, {"member": "TiF4", "note": "On a nitride the model has only some of the states through which a real cycle may run, and the metal has to lose its halogens and organic ligands before it joins the film. That can decide the outcome, so a lack of growth may be false.", "rev-vdW-DF2": 0.0, "r²SCAN+rVV10": 0.0, "optB88-vdW": 0.0, "RPBE": 0.0}, {"member": "TiI4", "note": "On a nitride the model has only some of the states through which a real cycle may run, and the metal has to lose its halogens and organic ligands before it joins the film. That can decide the outcome, so a lack of growth may be false. Whether the film grows up to 400 °C in rev-vdW-DF2 is reversed if a metal atom can join or leave the film with one halogen, as at a kink.", "rev-vdW-DF2": 0.0, "r²SCAN+rVV10": 0.0, "optB88-vdW": 0.0, "RPBE": 0.0}]}]}